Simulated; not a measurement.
{"series": "Interstitial Na at the 90° Shockley partial (double period) in diamond-cubic elements", "what_changes": "the host", "about": "These values are gathered from the members' own records, and the series may have further members that aren't given here. A pair of members is compared in the methods that have both. The methods disagree on it if two put it in opposite orders, each by more than any stated margin, and it's otherwise too close to tell if one is within that margin. Signs are counted likewise. A percentage is null where the mean size is within the margin. Agreement between methods doesn't show that they're right.", "quantities": [{"quantity": "the binding energy at the best place found, with the Fermi level at mid-gap unless a note says otherwise, in eV (positive for attraction)", "methods_and_checks": ["Plane-wave PAW DFT, on periodic arrays of dislocations 1 to 4 nm apart. r²SCAN relaxed the structures, and the other methods are single points. This kind of calculation missed its small check against measurements. In Si, r²SCAN binds neutral O 44% and neutral B 90% more strongly than measured, and neutral Au 53% more weakly, though measurements average over sites. A weaker check of sites, mostly against images of nitride alloys, passed with 9 of 10: in eight cases in GaN, AlN and diamond (four from one experiment) r²SCAN puts the solute on the observed side of the core, as its size alone would, and in GaN it picks the dislocation that gathers more Al, but not the one that gathers more Mg. Binding energies in other hosts, and the charge levels, are unchecked."], "members": [{"member": "diamond", "note": "Its charge is 0 at the core and +1 in the perfect crystal.", "r²SCAN": 7.47, "HSE06": 7.25, "dielectric-dependent r²SCAN hybrid": 7.51}, {"member": "Si", "note": "Its charge is +1 at the core and +1 in the perfect crystal.", "r²SCAN": 1.33, "HSE06": 1.31, "dielectric-dependent r²SCAN hybrid": 1.33}, {"member": "Ge", "note": "Its charge is +1 at the core and +1 in the perfect crystal. Its record lists doubts.", "r²SCAN": 1.04, "HSE06": 1.04, "dielectric-dependent r²SCAN hybrid": 1.04}], "agreement": {"margin": 0.03, "all methods": {"on_each_member's_sign": {"agree": 3, "disagree": 0}, "on_each_pair's_order": {"agree": 3, "disagree": 0}}, "HSE06 against r²SCAN": {"on_each_member's_sign": {"agree": 3, "disagree": 0}, "on_each_pair's_order": {"agree": 3, "disagree": 0}, "mean_difference": -0.08, "mean_absolute_difference_as_percent_of_the_mean_size": 2.4, "mean_absolute_difference_in_changes_between_members_as_percent_of_their_mean_size": 3.4}, "dielectric-dependent r²SCAN hybrid against r²SCAN": {"on_each_member's_sign": {"agree": 3, "disagree": 0}, "on_each_pair's_order": {"agree": 3, "disagree": 0}, "mean_difference": 0.0133, "mean_absolute_difference_as_percent_of_the_mean_size": 0.4, "mean_absolute_difference_in_changes_between_members_as_percent_of_their_mean_size": 0.6}}}]}